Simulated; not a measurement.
{"formula": "YFe2B2", "space_group": "P-1", "property": "magnetic moments under pressure", "method": {"name": "r²SCAN, from cells of slightly less and more volume with the shape and atoms relaxed, at 0 K", "program": "dft", "known_error": "In our tests of r²SCAN on three strongly magnetic metals, the net moment's fall with pressure was within 12% of the measured one in two of them, but three times too small in YFe₂, and in 29 crystals whose d ln m/d ln V was 1 or more, another meta-GGA found no magnetic order in half, and typically differed by a factor of two in the rest."}, "notes": ["The remaining notes are on the crystal's structure and ground state.", "r²SCAN puts the magnetic metals Cr, Fe and Co too low in energy beside many of their compounds, so one that has been made can seem unstable, most of all where that element is among its competing phases.", "r²SCAN can give a metal moments that are too large, or that the real one lacks, and can choose the wrong order."], "caution": "The crystal's structure or ground state is in some doubt; see the notes after the results.", "structure": {"cell": {"a": 4.833, "b": 5.19, "c": 5.886, "alpha": 101.65, "beta": 104.94, "gamma": 112.27}, "sites": [["Y", "2i", 0.1572, 0.4256, 0.2711], ["Fe", "2i", 0.1551, 0.1665, 0.7414], ["Fe", "2i", 0.4261, 0.0041, 0.1722], ["B", "2i", 0.3204, 0.0116, 0.4873], ["B", "2i", 0.4246, 0.616, 0.9451]], "relaxed_in": "r²SCAN", "starting_structure": "a guess, made by putting other elements into another crystal's structure, and relaxing or resizing it with learned potentials"}, "values": {"log_moment_slope_with_log_volume": 1.46, "hydrostatic_bulk_modulus_GPa": 116}, "ground_state": {"method": "r²SCAN", "program": "dft", "energy_above_hull_meV_per_atom": 61, "magnetic_order": "antiferromagnetic"}, "notes_on_the_results": {"notes": ["With 2% less and more volume (steps of 0.02 in ln V), and the shape and atoms relaxed, in the same magnetic order, the pressure changes by +2.39 and −2.24 GPa, which is a bulk modulus of 116 GPa. Each 1% of volume changes a by 0.29%, b by 0.22% and c by 0.51%, and the angles too.", "The integral of the spin density's size, which is 1.01 μB per atom, changes by −3.03% when squeezed and by +2.82% when stretched, so d ln m/d ln V is 1.46.", "The remaining notes are on the crystal's structure and ground state.", "The crystal's relaxation began in space group C2/c with 10 atoms in the primitive cell, and didn't keep that symmetry.", "Another structure of this formula, a measured one (COD 1510693) in space group I4/mmm, lies 13 meV per atom below the crystal.", "Against the structure on which the magnetic orders were first compared, the lowest one's relaxation strains the crystal by up to 5.8% and shifts atoms by up to 0.33 Å."]}, "run_times": {"this_property": ["r²SCAN relaxation in a fixed cell, 9 runs (20 atoms, 350 k-points, spin-polarised): from 71 s (4 steps) to 3.3 min (5 steps) on 16 vCPUs, summing to 21 min."]}}